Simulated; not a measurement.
{"formula": "Sc3SnN", "space_group": "Pm-3m", "property": "plasma frequency and Fermi velocity", "method": {"name": "r²SCAN", "program": "The DFT code and BoltzTraP2 26.3.1", "known_error": "In our tests on 28 metals, its plasma frequencies missed the measured ones by 13% in the median and were mostly too high, most of all in the magnets Fe and FeSn, at 1.7 and 2.6 times the measured."}, "notes": ["BoltzTraP2 interpolated the bands from 110 irreducible k-points. The sums over the Fermi surface are at 300 K, without spin–orbit coupling. The plasma frequency is Drude's, unscreened. All electrons are taken to have one mean free path λ, which isn't calculated. Correlations that make electrons heavier are left out."], "values": {"plasma_frequency_eV": 3.71, "rms_fermi_velocity_1e5_m_per_s": 4.02, "resistivity_times_mean_free_path_1e-16_ohm_m2": 14.4}, "structure": {"cell": {"a": 4.445}, "sites": [["Sc", "3c", 0, 0.5, 0.5], ["Sn", "1a", 0, 0, 0], ["N", "1b", 0.5, 0.5, 0.5]], "relaxed_in": "r²SCAN", "starting_structure": "a calculated one, made by putting other elements into a structure from the Materials Project or the Crystallography Open Database and relaxing it with the learned potential PET-OMat"}, "ground_state": {"method": "r²SCAN", "program": "dft", "energy_above_hull_meV_per_atom": 0, "magnetic_order": "none"}, "notes_on_the_results": {"notes": ["On their own k-mesh, these sums have 0.57 states per eV and atom at the Fermi level."]}, "run_times": {"this_property": ["r²SCAN single point with band energies, 3 runs (5 atoms, 500 k-points): from 7 s (bands at 44 k-points) to 16 s (bands at 320 k-points) on 4 vCPUs (AMD EPYC), summing to 33 s.", "BoltzTraP2, band interpolation and Boltzmann transport, 2 runs (5 atoms, 5 bands): 3 s (44 irreducible k-points) and 4 s (110 irreducible k-points) on 4 vCPUs (Intel Xeon).", "Together these used 2.7 vCPU-minutes."]}}